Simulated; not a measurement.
{"series": "Core levels after a step on α-cristobalite SiO₂(101) with 4.9 single silanols per nm²: first a precursor of Si binds at O–H and loses NMe₂ as HNMe₂; and in this step O₃ enters the grafted atom's bond to Me", "what_changes": "the rest of the precursor", "about": "These values are gathered from the members' own records, and the series may have further members that aren't given here. A pair of members is compared in the methods that have both. The methods disagree on it if two put it in opposite orders, each by more than any stated margin, and it's otherwise too close to tell if one is within that margin. Signs are counted likewise. A percentage is null where the mean size is within the margin. Agreement between methods doesn't show that they're right.", "quantities": [{"quantity": "Si 2p3/2 binding energy from the clean face's vacuum level, in eV", "methods_and_checks": ["Plane-wave PAW DFT in VASP 6.6.1, as the difference of total energies with and without a core hole, corrected on a surface for the hole's periodic images. Each functional takes the same structure, which r²SCAN+rVV10 in our DFT code relaxed, mostly from a learned potential's proposal. Each element's binding energies are tied to one measured line, so the functionals' agreement on their size shows little, and it's their changes between members that test them. The runs have a frozen core, and on our test molecules r²SCAN's 2p shifts of Al, Si, P and S were on average 6 to 7% larger than all-electron PySCF's, by up to 0.6 eV, and some metals' were off by as large a share or more. A small shift whose initial- and final-state parts nearly cancel can be off by a larger one. A member with unlike atoms of an element gives the sort that its note names. Unless the quantity names an element, that atom can be of another element from one member to the next, as the one that binds comes first. Outside metals each face has its own zero, its vacuum level, so a change of binding energy between faces includes that of their potentials, and spectra wouldn't show it as it stands. Members can differ in their site and coverage, and their own records have the known errors."], "members": [{"member": "SiMe₂(NMe₂)₂", "note": "2p3/2 of Si in C4H12NO3Si, bonded to O, N and C, and to O of the surface; its sort is unchecked against measurements", "r²SCAN": 107.85, "HSE06": 107.93, "PBEsol": 107.71}, {"member": "SiMe₃(NMe₂)", "note": "2p3/2 of Si in C3H9O3Si, bonded to O and 2 C, and to O of the surface; its sort is unchecked against measurements", "r²SCAN": 107.49, "HSE06": 107.56, "PBEsol": 107.37}], "agreement": {"margin": 0.1, "all methods": {"on_each_member's_sign": {"agree": 2, "disagree": 0}, "on_each_pair's_order": {"agree": 1, "disagree": 0}}, "HSE06 against r²SCAN": {"on_each_member's_sign": {"agree": 2, "disagree": 0}, "on_each_pair's_order": {"agree": 1, "disagree": 0}, "mean_difference": 0.075, "mean_absolute_difference_as_percent_of_the_mean_size": 0.1, "mean_absolute_difference_in_changes_between_members_as_percent_of_their_mean_size": 2.8}, "PBEsol against r²SCAN": {"on_each_member's_sign": {"agree": 2, "disagree": 0}, "on_each_pair's_order": {"agree": 1, "disagree": 0}, "mean_difference": -0.13, "mean_absolute_difference_as_percent_of_the_mean_size": 0.1, "mean_absolute_difference_in_changes_between_members_as_percent_of_their_mean_size": 5.6}}}, {"quantity": "O 1s binding energy from the clean face's vacuum level, in eV", "methods_and_checks": ["Plane-wave PAW DFT in VASP 6.6.1, as the difference of total energies with and without a core hole, corrected on a surface for the hole's periodic images. Each functional takes the same structure, which r²SCAN+rVV10 in our DFT code relaxed, mostly from a learned potential's proposal. Each element's binding energies are tied to one measured line, so the functionals' agreement on their size shows little, and it's their changes between members that test them. The runs have a frozen core, and on our test molecules r²SCAN's 2p shifts of Al, Si, P and S were on average 6 to 7% larger than all-electron PySCF's, by up to 0.6 eV, and some metals' were off by as large a share or more. A small shift whose initial- and final-state parts nearly cancel can be off by a larger one. A member with unlike atoms of an element gives the sort that its note names. Unless the quantity names an element, that atom can be of another element from one member to the next, as the one that binds comes first. Outside metals each face has its own zero, its vacuum level, so a change of binding energy between faces includes that of their potentials, and spectra wouldn't show it as it stands. Members can differ in their site and coverage, and their own records have the known errors."], "members": [{"member": "SiMe₂(NMe₂)₂", "note": "1s of O in C4H12NO3Si, bonded to 2 O; its own record has a doubt; its sort is unchecked against measurements. Its energy was slow to settle, probably as electrons drifted into a level that the hole pulls down, so every functional's value may include some or all of that transfer.", "r²SCAN": 540.97, "HSE06": 541.23, "PBEsol": 541.07}, {"member": "SiMe₃(NMe₂)", "note": "1s of O in C3H9O3Si, bonded to O and C; its own record has a doubt; its sort is unchecked against measurements. Its energy was slow to settle, probably as electrons drifted into a level that the hole pulls down, so every functional's value may include some or all of that transfer.", "r²SCAN": 540.16, "HSE06": 540.27, "PBEsol": 540.2}], "agreement": {"margin": 0.1, "all methods": {"on_each_member's_sign": {"agree": 2, "disagree": 0}, "on_each_pair's_order": {"agree": 1, "disagree": 0}}, "HSE06 against r²SCAN": {"on_each_member's_sign": {"agree": 2, "disagree": 0}, "on_each_pair's_order": {"agree": 1, "disagree": 0}, "mean_difference": 0.185, "mean_absolute_difference_as_percent_of_the_mean_size": 0.0, "mean_absolute_difference_in_changes_between_members_as_percent_of_their_mean_size": 18.5}, "PBEsol against r²SCAN": {"on_each_member's_sign": {"agree": 2, "disagree": 0}, "on_each_pair's_order": {"agree": 1, "disagree": 0}, "mean_difference": 0.07, "mean_absolute_difference_as_percent_of_the_mean_size": 0.0, "mean_absolute_difference_in_changes_between_members_as_percent_of_their_mean_size": 7.4}}}, {"quantity": "C 1s binding energy from the clean face's vacuum level, in eV", "methods_and_checks": ["Plane-wave PAW DFT in VASP 6.6.1, as the difference of total energies with and without a core hole, corrected on a surface for the hole's periodic images. Each functional takes the same structure, which r²SCAN+rVV10 in our DFT code relaxed, mostly from a learned potential's proposal. Each element's binding energies are tied to one measured line, so the functionals' agreement on their size shows little, and it's their changes between members that test them. The runs have a frozen core, and on our test molecules r²SCAN's 2p shifts of Al, Si, P and S were on average 6 to 7% larger than all-electron PySCF's, by up to 0.6 eV, and some metals' were off by as large a share or more. A small shift whose initial- and final-state parts nearly cancel can be off by a larger one. A member with unlike atoms of an element gives the sort that its note names. Unless the quantity names an element, that atom can be of another element from one member to the next, as the one that binds comes first. Outside metals each face has its own zero, its vacuum level, so a change of binding energy between faces includes that of their potentials, and spectra wouldn't show it as it stands. Members can differ in their site and coverage, and their own records have the known errors."], "members": [{"member": "SiMe₂(NMe₂)₂", "note": "1s of C in C4H12NO3Si, bonded to 3 H and N; its sort is unchecked against measurements", "r²SCAN": 291.43, "HSE06": 291.47, "PBEsol": 291.38}, {"member": "SiMe₃(NMe₂)", "note": "1s of C in C3H9O3Si, bonded to 3 H and Si; its sort is unchecked against measurements", "r²SCAN": 289.86, "HSE06": 289.9, "PBEsol": 289.89}], "agreement": {"margin": 0.1, "all methods": {"on_each_member's_sign": {"agree": 2, "disagree": 0}, "on_each_pair's_order": {"agree": 1, "disagree": 0}}, "HSE06 against r²SCAN": {"on_each_member's_sign": {"agree": 2, "disagree": 0}, "on_each_pair's_order": {"agree": 1, "disagree": 0}, "mean_difference": 0.04, "mean_absolute_difference_as_percent_of_the_mean_size": 0.0, "mean_absolute_difference_in_changes_between_members_as_percent_of_their_mean_size": 0.0}, "PBEsol against r²SCAN": {"on_each_member's_sign": {"agree": 2, "disagree": 0}, "on_each_pair's_order": {"agree": 1, "disagree": 0}, "mean_difference": -0.01, "mean_absolute_difference_as_percent_of_the_mean_size": 0.0, "mean_absolute_difference_in_changes_between_members_as_percent_of_their_mean_size": 5.1}}}, {"quantity": "shift from the substrate's own line, of a surface atom that the species has changed, in eV", "methods_and_checks": ["Plane-wave PAW DFT in VASP 6.6.1, as the difference of total energies with and without a core hole, corrected on a surface for the hole's periodic images. Each functional takes the same structure, which r²SCAN+rVV10 in our DFT code relaxed, mostly from a learned potential's proposal. Each element's binding energies are tied to one measured line, so the functionals' agreement on their size shows little, and it's their changes between members that test them. The runs have a frozen core, and on our test molecules r²SCAN's 2p shifts of Al, Si, P and S were on average 6 to 7% larger than all-electron PySCF's, by up to 0.6 eV, and some metals' were off by as large a share or more. A small shift whose initial- and final-state parts nearly cancel can be off by a larger one. A member with unlike atoms of an element gives the sort that its note names. Unless the quantity names an element, that atom can be of another element from one member to the next, as the one that binds comes first. Outside metals each face has its own zero, its vacuum level, so a change of binding energy between faces includes that of their potentials, and spectra wouldn't show it as it stands. Members can differ in their site and coverage, and their own records have the known errors."], "members": [{"member": "SiMe₂(NMe₂)₂", "note": "1s of surface O bonded to Si, and to Si of the species; its sort is unchecked against measurements", "r²SCAN": 0.06, "HSE06": 0.06, "PBEsol": 0.08}, {"member": "SiMe₃(NMe₂)", "note": "1s of surface O bonded to Si, and to Si of the species; its sort is unchecked against measurements", "r²SCAN": -0.1, "HSE06": -0.12, "PBEsol": -0.1}], "agreement": {"margin": 0.1, "all methods": {"on_each_member's_sign": {"agree": 0, "disagree": 0, "too_close_to_tell": 2}, "on_each_pair's_order": {"agree": 1, "disagree": 0}}, "HSE06 against r²SCAN": {"on_each_member's_sign": {"agree": 0, "disagree": 0, "too_close_to_tell": 2}, "on_each_pair's_order": {"agree": 1, "disagree": 0}, "mean_difference": -0.01, "mean_absolute_difference_as_percent_of_the_mean_size": null, "mean_absolute_difference_in_changes_between_members_as_percent_of_their_mean_size": 12.5}, "PBEsol against r²SCAN": {"on_each_member's_sign": {"agree": 0, "disagree": 0, "too_close_to_tell": 2}, "on_each_pair's_order": {"agree": 1, "disagree": 0}, "mean_difference": 0.01, "mean_absolute_difference_as_percent_of_the_mean_size": null, "mean_absolute_difference_in_changes_between_members_as_percent_of_their_mean_size": 12.5}}}]}